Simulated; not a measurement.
{"formula": "PbMn(SO4)2", "space_group": "P4_32_12", "property": "orbital make-up of the electronic states", "method": {"name": "r²SCAN+U (U = 1.7 eV on Mn), with Löwdin's projections of the states", "program": "our DFT code", "known_error": "In our tests on eleven compounds of Cr to Ni, VASP's U, which acts on other orbitals than our DFT code's, gave the d states 1 to 9 points more of the valence edge, in one made the lowest empty state another band's, and moved the d states' centre up by up to 0.4 eV and the anion's p down by up to 0.6 in the five where those were compared, while another choice of orbitals often changes a share by 10 to 60% of itself."}, "notes": ["Our DFT code projects the states on free atoms' orbitals, made orthogonal by Löwdin's method, and our own script averages over energy, so counts and shares are approximate.", "A shell's centre is the mean energy of the middle 80% of its filled states, over all its element's atoms, and its marks are the means around their 10% and 90% points. Its count includes its share of the bonds, so a formally empty shell has one too.", "What a shell has below the lowest energy that is counted, as in the 2s bands of N, O and F, is left out, so its count can be short.", "Energies are from the valence-band top, and states are counted down to −12 eV, or −17 for Pb 6s. A shell may have gaps between its marks, so its centre is a mean and needn't be a level. Weight in a distant band can pull a mark far out, and the centre too.", "The U lowers the filled states of the shell that it acts on and raises the empty ones, so these figures depend on its size.", "The shares of the highest filled and the lowest empty state are means over any states that are degenerate with them. Those within 0.3 eV can differ, since a flatter band nearby can outweigh that state.", "The rest of the states lies in shells that aren't named, such as most elements' outer s, or in no orbital, as between the atoms. Most metals' empty p shells aren't projected on, so their neighbours' counts and shares take in part of that weight.", "These states are calculated without spin–orbit coupling, which would split Pb 6p.", "The remaining notes are on the crystal's structure and ground state.", "In our tests on oxides of divalent Mn or Ni, the gap in r²SCAN with a U was mostly too narrow, by up to 1.8 eV.", "With spin–orbit coupling a gap in r²SCAN+U is usually too narrow, so it needn't be nearer the real one than the gap without.", "r²SCAN+U can choose the wrong magnetic order, or give one to a crystal that really has none."], "caution": "The crystal's structure or ground state is in some doubt; see the notes after the results.", "values": {"filled_shells": {"Pb 6s": {"electrons_per_atom": 2.0, "centre_eV": -5.31, "lower_mark_eV": -8.5, "upper_mark_eV": -1.2}, "Pb 6p": {"electrons_per_atom": 0.8, "centre_eV": -4.77, "lower_mark_eV": -9.0, "upper_mark_eV": -2.0}, "Mn 3d": {"electrons_per_atom": 5.1, "centre_eV": -1.83, "lower_mark_eV": -4.5, "upper_mark_eV": -0.2}, "S 3p": {"electrons_per_atom": 1.2, "centre_eV": -6.91, "lower_mark_eV": -7.8, "upper_mark_eV": -4.5}, "O 2p": {"electrons_per_atom": 4.9, "centre_eV": -3.69, "lower_mark_eV": -7.7, "upper_mark_eV": -1.1}}, "shares_within_0.3_eV_of_the_valence_band_top_percent": {"Mn 3d": 51, "O 2p": 43, "Pb 6s": 1, "S 3p": 1, "Pb 6p": 1, "the rest": 4}, "shares_within_0.3_eV_of_the_conduction_band_bottom_percent": {"Pb 6p": 78, "O 2p": 7, "Mn 3d": 3, "S 3p": 1, "the rest": 11}, "shares_of_the_highest_filled_state_percent": {"Mn 3d": 48, "O 2p": 44, "Pb 6s": 3, "Pb 6p": 1, "the rest": 4}, "shares_of_the_lowest_empty_state_percent": {"Pb 6p": 82, "O 2p": 5, "S 3p": 1, "the rest": 11}}, "structure": {"cell": {"a": 6.774, "c": 13.818}, "sites": [["Pb", "4a", 0.2492, 0.2492, 0], ["Mn", "4a", 0.6659, 0.6659, 0], ["S", "8b", 0.1744, 0.7543, 0.0073], ["O", "8b", 0.0099, 0.3599, 0.4953], ["O", "8b", 0.1107, 0.1597, 0.2644], ["O", "8b", 0.115, 0.7905, 0.5767], ["O", "8b", 0.1212, 0.8295, 0.4049]], "relaxed_in": "r²SCAN+U (U = 1.7 eV on Mn)", "starting_structure": "a measured one from the Crystallography Open Database"}, "ground_state": {"method": "r²SCAN+U", "program": "our DFT code", "energy_above_hull_meV_per_atom": 0, "magnetic_order": "antiferromagnetic"}, "notes_on_the_results": {"notes": ["The remaining notes are on the crystal's structure and ground state.", "The ground state's band edges weren't searched for again with spin–orbit coupling, so its gap with that may be too wide."]}, "run_times": {"this_property": ["Our DFT code, r²SCAN+U single point with density of states (96 atoms, 3×3×3 k-mesh, 144-point k-mesh for the density of states, spin-polarised): 22 min on 16 vCPUs (AMD EPYC)."]}}